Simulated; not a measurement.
{"formula": "La4FeGa3O12", "space_group": "P-1", "property": "refractive index and optical absorption", "method": {"name": "r²SCAN+U by independent particles, moved to HSE06's gap, without excitons, local fields, phonons or spin–orbit coupling", "program": "dft", "known_error": "We have no test on magnets, and in our tests on 54 other crystals with direct gaps over 1.2 eV, it missed the refractive index measured below the gap by 3% on average."}, "notes": ["In a magnet one shift for all transitions is crude, and those within an ion's own shell, which colour many such crystals, are missing. r²SCAN+U misplaces the f levels of La, so the transitions from or to them are unreliable.", "The onsets share the error of HSE06's gap. In our tests on 44 magnetic insulators of 3d metals, HSE06 missed the measured gap, mostly an edge of absorption, by 0.7 eV on average, and was usually too wide.", "The remaining notes are on the crystal's structure and ground state.", "In our tests on oxides, the gap in r²SCAN with a U missed measured ones by 0.5 eV on average, and was about as often too wide as too narrow.", "r²SCAN+U can choose the wrong magnetic order, or give one to a crystal that really has none."], "values": {"refractive_index_at_long_wavelengths": 2.1, "electronic_permittivity": 4.42, "refractive_index_at_589_nm": 2.15, "refractive_index_at_589_nm_by_polarisation": {"at 48° from c": 2.13, "at 44° from b": 2.14, "at 58° from a": 2.18}, "birefringence_at_long_wavelengths": 0.044, "birefringence_at_589_nm": 0.046, "abbe_number": 34, "onset_of_direct_absorption_at_1_per_μm_eV": 3.99, "onset_above_band_gap_eV": 0.21, "onset_of_direct_absorption_at_10_per_μm_eV": 4.97, "direct_absorption_at_589_nm_per_μm": 0, "efficiency_of_an_ideal_solar_cell_0.5_μm_thick_by_direct_absorption_percent": 0.1}, "structure": {"cell": {"a": 5.519, "b": 5.515, "c": 9.541, "alpha": 106.86, "beta": 90.21, "gamma": 119.52}, "sites": [["La", "2i", 0.1193, 0.2448, 0.3759], ["La", "2i", 0.3825, 0.7573, 0.1259], ["Fe", "1a", 0, 0, 0], ["Ga", "1f", 0.5, 0, 0.5], ["Ga", "2i", 0.2488, 0.4986, 0.7489], ["O", "2i", 0.0483, 0.6701, 0.8729], ["O", "2i", 0.1469, 0.2095, 0.8524], ["O", "2i", 0.1056, 0.7917, 0.396], ["O", "2i", 0.3544, 0.7899, 0.6447], ["O", "2i", 0.4005, 0.2115, 0.1054], ["O", "2i", 0.4497, 0.3245, 0.6243]], "relaxed_in": "r²SCAN+U (U = 2.5 eV on Fe)", "starting_structure": "a calculated one from the Materials Project"}, "ground_state": {"method": "r²SCAN+U", "program": "dft", "energy_above_hull_meV_per_atom": 8, "magnetic_order": "antiferromagnetic"}, "notes_on_the_results": {"notes": ["Every transition is moved up by 1.05 eV, which makes the least direct gap 3.78 eV, as in HSE06. That is also its band gap.", "The transition across r²SCAN+U's least direct gap is forbidden or nearly so: its Kane energy 2|p|²/m is under 0.01 eV. The first transition at that point whose mean Kane energy is 1 eV or more lies 2.05 eV higher.", "Some polarisation reaches 1 per μm at 3.89 eV, and at 4.48 eV all of them do, a spread of 0.59 eV. The first polarisation lies at 13° from a and the last at 36° from a, 23° apart. In between, the strongest absorption falls back to 0.04 per μm, at 4.36 eV.", "Up to 11 eV, the mean ε₂, smoothed, has peaks of 1.3 at 5.1 eV, 4.9 at 7.2 eV and 7.4 at 9.4 eV."]}, "run_times": {"this_property": ["HSE06 single point with band energies (40 atoms, 16 k-points, bands at 4 k-points, spin-polarised): 68 s on 32 vCPUs (AMD EPYC).", "r²SCAN+U single point with independent-particle optics, 2 runs (40 atoms, 84 k-points, spin-polarised): 3.0 min (1 k-point for the optics, 166 empty bands) and 95 min (214 empty bands) on 16 vCPUs (AMD EPYC).", "Together these used 27 vCPU-hours."]}}